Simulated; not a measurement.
{"formula": "Y4N2S3", "space_group": "C2/m", "property": "large polarons", "method": {"name": "r²SCAN, by Fröhlich's model and Feynman's solution of it, from the band masses, the Born charges and the vibrations at Γ", "program": "dft", "known_error": "In our tests on six simple semiconductors and halides, the electrons' coupling lay within 20% of the value that follows from measurements in five (listed by Devreese, arXiv:cond-mat/0004497) and was half of it in CuCl (whose measured phonon we took from memory), and holes, edges of d or f bands and compounds of Pb, Bi or Po weren't tested."}, "notes": ["Masses are in electron masses, at the polar phonons' energy from each band edge, and α is the Fröhlich coupling. The model leaves out short-range forces, which can trap a carrier whatever its α.", "Here k is in the reciprocal vectors of the cell that is given.", "The remaining notes are on the crystal's structure and ground state.", "The gap in r²SCAN is typically 20 to 30% too narrow, by our tests."], "caution": "The crystal's structure or ground state is in some doubt; see the notes after the results.", "structure": {"cell": {"a": 12.925, "b": 3.832, "c": 9.854, "beta": 128.43}, "sites": [["Y", "4i", 0.2401, 0, 0.3518], ["Y", "4i", 0.437, 0, 0.1461], ["N", "4i", 0.3566, 0, 0.6388], ["S", "2a", 0, 0, 0], ["S", "4i", 0.1734, 0, 0.7833]], "relaxed_in": "r²SCAN", "starting_structure": "a calculated one from the Materials Project"}, "values": {"electron_frohlich_coupling": 2.16, "electron_polaron_binding_meV": 114, "electron_polaron_mass_m_e": 2.0, "hole_frohlich_coupling": 1.59, "hole_polaron_binding_meV": 84, "hole_polaron_mass_m_e": 1.1, "mean_longitudinal_polar_phonon_meV": 52}, "ground_state": {"method": "r²SCAN", "program": "dft", "energy_above_hull_meV_per_atom": 0, "magnetic_order": "none"}, "notes_on_the_results": {"notes": ["ε∞ is 5.84 and ε₀ is 14.2, and 1/ε∞ − 1/ε₀, as a mean over directions, is 0.101. The longitudinal polar modes that screen most lie between 31 and 83 meV.", "Electrons, at the zone-boundary point k = (1, 0, 0): the conductivity mass is 1.1, and α uses ⟨√m⟩² = 1.7. Summed over the polar modes, α is 2.16, and with a mean phonon of 51 meV the length √(ħ/2mω) is 6.7 Å. The polaron is bound by 114 meV, and its mass is 2.0. With the band's anisotropy, the coupling adds to the polaron's mass, to first order, as α = 3.02 would in a round band. By direction and band, the masses run from about 0.51 to 11 or more, so one mass stands for them only roughly.", "Holes, at the zone-boundary point k = (1, 0, −0.5): the conductivity mass is 0.77, and α uses ⟨√m⟩² = 0.92. Summed over the polar modes, α is 1.59, and with a mean phonon of 52 meV the length √(ħ/2mω) is 8.9 Å. The polaron is bound by 83.9 meV, and its mass is 1.1. With the band's anisotropy, the coupling adds to the polaron's mass, to first order, as α = 2.05 would in a round band. By direction and band, the masses run from about 0.35 to 3.2 or more, so one mass stands for them only roughly.", "Each band within 0.12 eV of an edge is calculated out to 0.4 Å⁻¹ from it, and interpolated smoothly between the calculated directions. The conductivity mass is from the carriers' mean squared speed in those bands, by Boltzmann's weights. Their kT is set to two fifths of the phonons' energy, so that a parabolic band's current would be carried at that energy.", "For the coupling and the range of masses, a band is taken as a parabola in each direction, which understates α and the polaron's mass where it flattens further out. Where it doesn't reach the phonons' energy, the parabola is fitted where it comes nearest to that, and is rough. In the coupling, a split-off band counts by its Boltzmann factor at 300 K, or is left out if it's over 0.04 eV away and flat in some direction. A polaron's mass is the conductivity mass times the factor that Feynman's whole solution gives for the ellipsoid that best fits its band.", "The remaining notes are on the crystal's structure and ground state.", "Learned potentials relaxed some other structures of this formula and put them higher, and DFT didn't calculate them, so one may still be lower."]}, "run_times": {"this_property": ["r²SCAN DFPT Γ-point phonons, permittivity and Born charges with their ground state (9 atoms, 108 k-points, further k-points of its own for the field's response): 51 s on 16 vCPUs (Intel Xeon).", "r²SCAN single point with band energies, 2 runs (9 atoms, 48 k-points, bands at 105 k-points): 17 s each on 4 vCPUs (Intel Xeon).", "Together these used 16 vCPU-minutes."]}}